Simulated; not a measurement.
{"material": "amorphous B₂O₃ on SiGe₃", "family": "amorphous insulators on silicon, germanium and other cubic channels", "design": {"channel": "SiGe3", "host": "B", "guest": null, "share": 0.3, "nitrogen": 0}, "what": "one periodic stack of amorphous B₂O₃ and SiGe₃(001), with two interfaces", "formula": "B62Ge64O109Si24", "method": "A stack is periodic, with two abrupt interfaces on SiGe₃(001), and has no native oxide, interlayer, hydrogen or fixed charge. The insulator has just enough extra anions to take the electrons of the faces' cut bonds. The channel is an unstrained, ordered cell of eight atoms, and not a random alloy. The insulator was melted and quenched between the faces by the learned potential PET-MAD, with every mass set to 25 u, under restraints that keep the channel whole, its back bonds free of anions, the anions apart and the film unpolarised. Then r²SCAN relaxed it for up to about eight steps at one k-point, with the channel's inner planes held, and lined up the two sides by the potentials at their atoms. The insulator's edges are medians over 6 cells of the glass alone, which PET-MAD quenched and r²SCAN relaxed. They are from PBE0 with 1/ε∞ of exact exchange, in one snapshot of PET-MAD's zero-point and 300 K vibrations. The channel's edges are HSE06's at r²SCAN's lattice, with the valence edge raised as spin–orbit coupling raises r²SCAN's. The code is our DFT code, but for the channel's lattice and spin–orbit shift and the glass's ε∞, which are VASP's.", "check_against_measurements": {"summary": "This method failed its check, against internal photoemission from one group on 12 channels and photoemission from seven groups on silicon. Between channels, a change in the insulator's conduction edge over the channel's valence edge was 0.68 eV off (root mean square), where 0.5 was allowed and predicting no change gives 0.70. A change of insulator was 0.69 eV off for electrons, against 0.64, and 0.87 for holes, against 0.92. Without silica, both were about twice as far off as predicting no change. Against internal photoemission, the conduction edges of insulators other than silica lay 0.5 eV too low on silicon, on average, and 0.5 eV too high on germanium. Barriers for holes were 0.7 eV too high on average, and Al₂O₃'s and HfO₂'s on silicon 0.9 to 2.3 eV too high. Nine of the alloy channels weren't compared, SiGe among them. The channel's gap, which the barrier for electrons subtracts, is unchecked, as are the density, the permittivity and the bonds.", "properties": {}}, "caveats": ["The potential feels no long-range field, and it sets where the ions near the interface end up, and so the interface's dipole. Melting eight pairs again in r²SCAN moved their mean barriers by up to 0.7 eV, and the standard errors leave that out.", "A stack has a gap if r²SCAN gives it over 0.3 eV at its one k-point. The others are averaged in, and the mean is unsound if they are the majority.", "By our own rule, a cell is partly crystallised if its cations' strongest Bragg peak is over half a perfect crystal's. Glassy ones have 0.15 to 0.4 of it, and some lie between.", "The hybrid's gaps of these glasses can miss those of real films by about 2 eV either way. Silica's is 9.9 eV against a measured 8.9 (Afanas'ev and Stesmans, 2000)."], "this_stack": {"electron_barrier_ev": 4.572, "hole_barrier_ev": 4.995, "r2scan_gap_at_one_k_point_ev": 0.939}, "mean_of_all_stacks": {"electron_barrier_ev": 4.46, "hole_barrier_ev": 5.106, "percent_with_a_gap": 80.0}, "partly_crystallised": false, "strongest_bragg_peak_of_the_cations": 0.153, "mean_atom_of_the_channel_faces": {"bonds_to_insulator_anions": 2.0, "bonds_to_insulator_cations": 0.0, "bonds_along_the_face": 0.0, "share_with_under_four_bonds": 0.062}, "largest_force_left_ev_angstrom": 0.116, "quench_ps": 13.8, "structure_from_learned_potential": {"lattice_angstrom": [[11.229, 0.0, 0.0], [0.0, 11.229, 0.0], [0.0, 0.0, 34.782]], "sites_fractional": [["Ge", 0.0296, 0.022, 0.3981], ["Ge", 0.2491, 0.2196, 0.3985], ["Ge", 0.9978, 0.4848, 0.3924], ["Ge", 0.1935, 0.7044, 0.4086], ["Ge", 0.4862, 0.0041, 0.397], ["Ge", 0.7942, 0.2792, 0.407], ["Ge", 0.5238, 0.5221, 0.4052], ["Ge", 0.7348, 0.734, 0.4015], ["Ge", 0.3694, 0.1155, 0.3532], ["Ge", 0.3668, 0.6255, 0.3682], ["Ge", 0.8784, 0.1297, 0.3621], ["Ge", 0.8688, 0.6218, 0.3595], ["Si", 0.1387, 0.3664, 0.36], ["Si", 0.1245, 0.8635, 0.3635], ["Si", 0.633, 0.3744, 0.3671], ["Si", 0.6295, 0.8812, 0.3634], ["Si", 0.2404, 0.9863, 0.321], ["Si", 0.2543, 0.5004, 0.3238], ["Si", 0.7515, 0.0017, 0.3239], ["Si", 0.7438, 0.4945, 0.3229], ["Ge", 0.0046, 0.2511, 0.3216], ["Ge", 0.9975, 0.7504, 0.3224], ["Ge", 0.5061, 0.2545, 0.3239], ["Ge", 0.4977, 0.7533, 0.3257], ["Ge", 0.1264, 0.1236, 0.2825], ["Ge", 0.3736, 0.3764, 0.2825], ["Ge", 0.1264, 0.6236, 0.2825], ["Ge", 0.3736, 0.8764, 0.2825], ["Ge", 0.6264, 0.1236, 0.2825], ["Ge", 0.8736, 0.3764, 0.2825], ["Ge", 0.6264, 0.6236, 0.2825], ["Ge", 0.8736, 0.8764, 0.2825], ["Ge", 0.0014, 0.9986, 0.2412], ["Ge", 0.2486, 0.2514, 0.2412], ["Ge", 0.0014, 0.4986, 0.2412], ["Ge", 0.2486, 0.7514, 0.2412], ["Ge", 0.5014, 0.9986, 0.2412], ["Ge", 0.7486, 0.2514, 0.2412], ["Ge", 0.5014, 0.4986, 0.2412], ["Ge", 0.7486, 0.7514, 0.2412], ["Ge", 0.3736, 0.1236, 0.2009], ["Ge", 0.3736, 0.6236, 0.2009], ["Ge", 0.8736, 0.1236, 0.2009], ["Ge", 0.8736, 0.6236, 0.2009], ["Si", 0.1264, 0.3764, 0.2009], ["Si", 0.1264, 0.8764, 0.2009], ["Si", 0.6264, 0.3764, 0.2009], ["Si", 0.6264, 0.8764, 0.2009], ["Si", 0.2486, 0.9986, 0.1614], ["Si", 0.2486, 0.4986, 0.1614], ["Si", 0.7486, 0.9986, 0.1614], ["Si", 0.7486, 0.4986, 0.1614], ["Ge", 0.0014, 0.2514, 0.1614], ["Ge", 0.0014, 0.7514, 0.1614], ["Ge", 0.5014, 0.2514, 0.1614], ["Ge", 0.5014, 0.7514, 0.1614], ["Ge", 0.1264, 0.1236, 0.1211], ["Ge", 0.3736, 0.3764, 0.1211], ["Ge", 0.1264, 0.6236, 0.1211], ["Ge", 0.3736, 0.8764, 0.1211], ["Ge", 0.6264, 0.1236, 0.1211], ["Ge", 0.8736, 0.3764, 0.1211], ["Ge", 0.6264, 0.6236, 0.1211], ["Ge", 0.8736, 0.8764, 0.1211], ["Ge", 0.9952, 0.001, 0.0816], ["Ge", 0.2559, 0.2468, 0.0789], ["Ge", 0.0014, 0.4993, 0.081], ["Ge", 0.2568, 0.747, 0.0781], ["Ge", 0.4981, 0.9951, 0.0783], ["Ge", 0.7478, 0.2537, 0.079], ["Ge", 0.504, 0.4928, 0.0768], ["Ge", 0.7546, 0.7476, 0.0812], ["Ge", 0.3661, 0.1116, 0.0351], ["Ge", 0.3755, 0.6117, 0.034], ["Ge", 0.8651, 0.1179, 0.0405], ["Ge", 0.8504, 0.5983, 0.0405], ["Si", 0.1304, 0.3782, 0.0429], ["Si", 0.1209, 0.8791, 0.044], ["Si", 0.6345, 0.3733, 0.0343], ["Si", 0.6304, 0.8668, 0.0416], ["Si", 0.2005, 0.0164, 0.9998], ["Si", 0.2113, 0.5184, 0.9985], ["Si", 0.725, 0.0068, 0.0022], ["Si", 0.7232, 0.4865, 0.9807], ["Ge", 0.0139, 0.2369, 0.0072], ["Ge", 0.0083, 0.7227, 0.0154], ["Ge", 0.5199, 0.2178, 0.998], ["Ge", 0.543, 0.7146, 0.0005], ["O", 0.4733, 0.5783, 0.7983], ["O", 0.8516, 0.4761, 0.6631], ["O", 0.7367, 0.5801, 0.7983], ["B", 0.8029, 0.5611, 0.6405], ["B", 0.3072, 0.7677, 0.8804], ["O", 0.5587, 0.4038, 0.5092], ["O", 0.1477, 0.8988, 0.7327], ["B", 0.4008, 0.8568, 0.456], ["O", 0.8929, 0.1833, 0.6765], ["O", 0.0139, 0.2235, 0.6213], ["B", 0.5019, 0.4888, 0.4881], ["B", 0.2462, 0.9633, 0.7424], ["B", 0.4033, 0.2235, 0.8499], ["O", 0.7768, 0.1309, 0.732], ["B", 0.2885, 0.1884, 0.5462], ["B", 0.5139, 0.3052, 0.7077], ["O", 0.1246, 0.3771, 0.8323], ["O", 0.3819, 0.1286, 0.5612], ["B", 0.4408, 0.9247, 0.894], ["O", 0.7779, 0.8026, 0.4445], ["O", 0.3714, 0.7634, 0.5277], ["B", 0.2218, 0.5992, 0.6057], ["O", 0.207, 0.9306, 0.9624], ["O", 0.7854, 0.3753, 0.8975], ["B", 0.7748, 0.9524, 0.5149], ["O", 0.5957, 0.1289, 0.7691], ["O", 0.8791, 0.5884, 0.7491], ["O", 0.3081, 0.6516, 0.8676], ["O", 0.5052, 0.4924, 0.6064], ["O", 0.6221, 0.0976, 0.9887], ["O", 0.7042, 0.5388, 0.6192], ["O", 0.2166, 0.3872, 0.8946], ["O", 0.4706, 0.2933, 0.671], ["O", 0.9831, 0.3713, 0.7842], ["B", 0.192, 0.3815, 0.5493], ["B", 0.8128, 0.7561, 0.6129], ["B", 0.3736, 0.7851, 0.7415], ["B", 0.9717, 0.2528, 0.6567], ["B", 0.7073, 0.4622, 0.8002], ["O", 0.6318, 0.3411, 0.6294], ["O", 0.8086, 0.7657, 0.7805], ["B", 0.9537, 0.4226, 0.9523], ["B", 0.8636, 0.3274, 0.8723], ["O", 0.9278, 0.1312, 0.4859], ["B", 0.6641, 0.1707, 0.7402], ["O", 0.1863, 0.7464, 0.458], ["O", 0.3648, 0.9713, 0.9207], ["O", 0.3067, 0.2913, 0.8403], ["B", 0.373, 0.5884, 0.7762], ["B", 0.7137, 0.9625, 0.8273], ["O", 0.4566, 0.3702, 0.7349], ["O", 0.7572, 0.2111, 0.4512], ["O", 0.8915, 0.2066, 0.871], ["O", 0.7369, 0.9501, 0.5521], ["B", 0.1115, 0.287, 0.6083], ["B", 0.8498, 0.2084, 0.7123], ["B", 0.4421, 0.5859, 0.6202], ["O", 0.7676, 0.3713, 0.7831], ["O", 0.2373, 0.9244, 0.5395], ["O", 0.8143, 0.8809, 0.6154], ["O", 0.7654, 0.7426, 0.5755], ["O", 0.4797, 0.2157, 0.4893], ["B", 0.0096, 0.3823, 0.8221], ["B", 0.8076, 0.1298, 0.4757], ["O", 0.7934, 0.9482, 0.9643], ["O", 0.9199, 0.4023, 0.8483], ["O", 0.3407, 0.6184, 0.6011], ["O", 0.4964, 0.1824, 0.6145], ["O", 0.3512, 0.9038, 0.7473], ["O", 0.0176, 0.5445, 0.7013], ["O", 0.3099, 0.4908, 0.765], ["O", 0.3587, 0.9282, 0.4846], ["O", 0.1837, 0.4864, 0.5294], ["B", 0.2289, 0.3014, 0.6686], ["B", 0.8625, 0.874, 0.7836], ["O", 0.3362, 0.7014, 0.767], ["O", 0.1193, 0.6293, 0.9938], ["B", 0.8716, 0.8048, 0.4696], ["O", 0.5561, 0.2464, 0.5521], ["O", 0.101, 0.5769, 0.4174], ["O", 0.0189, 0.3564, 0.6722], ["O", 0.4163, 0.1913, 0.8877], ["B", 0.5115, 0.5025, 0.8262], ["O", 0.114, 0.1261, 0.9883], ["O", 0.4605, 0.2394, 0.9517], ["B", 0.5304, 0.288, 0.5159], ["O", 0.7069, 0.8657, 0.8516], ["O", 0.1367, 0.1239, 0.4167], ["B", 0.6812, 0.3484, 0.9156], ["B", 0.5704, 0.1252, 0.8074], ["O", 0.0838, 0.9861, 0.4984], ["B", 0.1593, 0.4348, 0.9253], ["O", 0.4455, 0.7457, 0.4637], ["B", 0.323, 0.8718, 0.5183], ["O", 0.2321, 0.457, 0.9569], ["B", 0.0486, 0.8417, 0.745], ["O", 0.1445, 0.633, 0.5773], ["O", 0.4558, 0.4964, 0.8614], ["B", 0.8227, 0.0214, 0.935], ["O", 0.0897, 0.6701, 0.5139], ["O", 0.8616, 0.4948, 0.9644], ["O", 0.9649, 0.3077, 0.9647], ["O", 0.8827, 0.3123, 0.7297], ["O", 0.2444, 0.0834, 0.7473], ["B", 0.9745, 0.625, 0.7271], ["O", 0.231, 0.808, 0.9082], ["O", 0.0301, 0.7306, 0.7305], ["O", 0.6036, 0.2701, 0.9], ["B", 0.404, 0.587, 0.8809], ["B", 0.9969, 0.0351, 0.4765], ["O", 0.5594, 0.9434, 0.8946], ["O", 0.5156, 0.7789, 0.9548], ["O", 0.4688, 0.5879, 0.5081], ["O", 0.3951, 0.8917, 0.4183], ["B", 0.8114, 0.6463, 0.776], ["O", 0.6368, 0.6232, 0.4188], ["O", 0.7367, 0.0441, 0.4917], ["O", 0.1772, 0.5429, 0.6373], ["O", 0.2899, 0.311, 0.5431], ["B", 0.3425, 0.3833, 0.7493], ["O", 0.268, 0.2887, 0.7525], ["B", 0.6276, 0.8497, 0.8802], ["O", 0.7999, 0.144, 0.9326], ["B", 0.2464, 0.1916, 0.7301], ["O", 0.621, 0.2525, 0.7145], ["B", 0.7688, 0.8666, 0.5782], ["O", 0.6087, 0.432, 0.8211], ["O", 0.4761, 0.4687, 0.45], ["O", 0.855, 0.8676, 0.5032], ["O", 0.9732, 0.7418, 0.4625], ["O", 0.6522, 0.4087, 0.9484], ["O", 0.6111, 0.7371, 0.8947], ["O", 0.973, 0.8992, 0.7696], ["O", 0.2994, 0.6141, 0.688], ["B", 0.2143, 0.3507, 0.8568], ["B", 0.4295, 0.6982, 0.5], ["B", 0.9609, 0.4597, 0.6802], ["O", 0.397, 0.8415, 0.8679], ["B", 0.6164, 0.4563, 0.6189], ["O", 0.4744, 0.1891, 0.8202], ["B", 0.8764, 0.3553, 0.7662], ["O", 0.5159, 0.1107, 0.4332], ["B", 0.2666, 0.9053, 0.9297], ["B", 0.4813, 0.1855, 0.5757], ["O", 0.1894, 0.132, 0.5323], ["B", 0.2425, 0.5219, 0.67], ["B", 0.1702, 0.0156, 0.5241], ["O", 0.8496, 0.6745, 0.6386], ["B", 0.5283, 0.7099, 0.9225], ["O", 0.8015, 0.9655, 0.8005], ["O", 0.2255, 0.2014, 0.6911], ["B", 0.5353, 0.2704, 0.6382], ["O", 0.6335, 0.0532, 0.8316], ["O", 0.1036, 0.3452, 0.5738], ["O", 0.2553, 0.4106, 0.6847], ["O", 0.2146, 0.2923, 0.6292], ["B", 0.8618, 0.1273, 0.898], ["O", 0.6589, 0.6158, 0.9834], ["O", 0.4498, 0.6187, 0.9165], ["O", 0.479, 0.6451, 0.6528], ["O", 0.3417, 0.243, 0.4392], ["B", 0.4443, 0.1902, 0.453], ["B", 0.4057, 0.6713, 0.6833], ["O", 0.8842, 0.004, 0.9005], ["B", 0.1412, 0.5964, 0.5402], ["O", 0.9689, 0.9764, 0.4423], ["B", 0.4952, 0.2332, 0.9141], ["B", 0.0828, 0.7188, 0.4786], ["O", 0.9026, 0.3892, 0.4204], ["O", 0.0397, 0.4635, 0.9271], ["O", 0.4394, 0.7548, 0.7094]]}, "structure_after_r2scan": {"lattice_angstrom": [[11.229, 0.0, 0.0], [0.0, 11.229, 0.0], [0.0, 0.0, 34.782]], "sites_fractional": [["Ge", 0.0285, 0.0256, 0.3968], ["Ge", 0.2474, 0.2231, 0.3979], ["Ge", 0.9992, 0.4896, 0.3925], ["Ge", 0.1942, 0.7079, 0.406], ["Ge", 0.4862, 0.0088, 0.3959], ["Ge", 0.7955, 0.2868, 0.406], ["Ge", 0.5222, 0.5273, 0.4039], ["Ge", 0.7309, 0.7381, 0.4012], ["Ge", 0.3688, 0.12, 0.3528], ["Ge", 0.3673, 0.6281, 0.3673], ["Ge", 0.8781, 0.1338, 0.362], ["Ge", 0.8686, 0.6261, 0.3604], ["Si", 0.138, 0.3706, 0.3602], ["Si", 0.123, 0.8663, 0.3632], ["Si", 0.6332, 0.3791, 0.3673], ["Si", 0.6295, 0.8852, 0.3632], ["Si", 0.2416, 0.9879, 0.3206], ["Si", 0.2546, 0.5017, 0.3232], ["Si", 0.7526, 0.0036, 0.3232], ["Si", 0.7457, 0.4974, 0.3228], ["Ge", 0.0062, 0.2531, 0.3213], ["Ge", 0.9977, 0.7515, 0.3219], ["Ge", 0.5083, 0.2569, 0.3232], ["Ge", 0.4984, 0.7556, 0.3251], ["Ge", 0.1264, 0.1236, 0.2825], ["Ge", 0.3736, 0.3764, 0.2825], ["Ge", 0.1264, 0.6236, 0.2825], ["Ge", 0.3736, 0.8764, 0.2825], ["Ge", 0.6264, 0.1236, 0.2825], ["Ge", 0.8736, 0.3764, 0.2825], ["Ge", 0.6264, 0.6236, 0.2825], ["Ge", 0.8736, 0.8764, 0.2825], ["Ge", 0.0014, 0.9986, 0.2412], ["Ge", 0.2486, 0.2514, 0.2412], ["Ge", 0.0014, 0.4986, 0.2412], ["Ge", 0.2486, 0.7514, 0.2412], ["Ge", 0.5014, 0.9986, 0.2412], ["Ge", 0.7486, 0.2514, 0.2412], ["Ge", 0.5014, 0.4986, 0.2412], ["Ge", 0.7486, 0.7514, 0.2412], ["Ge", 0.3736, 0.1236, 0.2009], ["Ge", 0.3736, 0.6236, 0.2009], ["Ge", 0.8736, 0.1236, 0.2009], ["Ge", 0.8736, 0.6236, 0.2009], ["Si", 0.1264, 0.3764, 0.2009], ["Si", 0.1264, 0.8764, 0.2009], ["Si", 0.6264, 0.3764, 0.2009], ["Si", 0.6264, 0.8764, 0.2009], ["Si", 0.2486, 0.9986, 0.1614], ["Si", 0.2486, 0.4986, 0.1614], ["Si", 0.7486, 0.9986, 0.1614], ["Si", 0.7486, 0.4986, 0.1614], ["Ge", 0.0014, 0.2514, 0.1614], ["Ge", 0.0014, 0.7514, 0.1614], ["Ge", 0.5014, 0.2514, 0.1614], ["Ge", 0.5014, 0.7514, 0.1614], ["Ge", 0.1264, 0.1236, 0.1211], ["Ge", 0.3736, 0.3764, 0.1211], ["Ge", 0.1264, 0.6236, 0.1211], ["Ge", 0.3736, 0.8764, 0.1211], ["Ge", 0.6264, 0.1236, 0.1211], ["Ge", 0.8736, 0.3764, 0.1211], ["Ge", 0.6264, 0.6236, 0.1211], ["Ge", 0.8736, 0.8764, 0.1211], ["Ge", 0.9958, 0.0009, 0.083], ["Ge", 0.2561, 0.246, 0.0791], ["Ge", 0.0012, 0.4999, 0.0815], ["Ge", 0.2568, 0.7482, 0.0791], ["Ge", 0.4978, 0.9948, 0.0779], ["Ge", 0.7466, 0.2547, 0.0795], ["Ge", 0.5045, 0.4933, 0.077], ["Ge", 0.7536, 0.7479, 0.0814], ["Ge", 0.3665, 0.1115, 0.0342], ["Ge", 0.3774, 0.6172, 0.0348], ["Ge", 0.8667, 0.1188, 0.0424], ["Ge", 0.8461, 0.5961, 0.0411], ["Si", 0.1289, 0.3781, 0.0434], ["Si", 0.1206, 0.88, 0.0453], ["Si", 0.6318, 0.3721, 0.0339], ["Si", 0.6304, 0.8666, 0.0408], ["Si", 0.1986, 0.0171, 0.0015], ["Si", 0.2124, 0.5235, 0.0025], ["Si", 0.7285, 0.01, 0.0039], ["Si", 0.7176, 0.4839, 0.9813], ["Ge", 0.0122, 0.2365, 0.0085], ["Ge", 0.0075, 0.7184, 0.0205], ["Ge", 0.5197, 0.2164, 0.9964], ["Ge", 0.5419, 0.7173, 0.9985], ["O", 0.4792, 0.5967, 0.7976], ["O", 0.8146, 0.526, 0.667], ["O", 0.7449, 0.6129, 0.7967], ["B", 0.7678, 0.6214, 0.6486], ["B", 0.3308, 0.7578, 0.8892], ["O", 0.555, 0.4165, 0.5044], ["O", 0.1018, 0.9839, 0.7268], ["B", 0.3951, 0.8626, 0.4535], ["O", 0.8727, 0.2255, 0.6762], ["O", 0.988, 0.2744, 0.6206], ["B", 0.4897, 0.5007, 0.4857], ["B", 0.2103, 0.0096, 0.7422], ["B", 0.3755, 0.2558, 0.8485], ["O", 0.7579, 0.1794, 0.7322], ["B", 0.275, 0.2203, 0.5453], ["B", 0.4989, 0.3566, 0.7053], ["O", 0.0966, 0.4295, 0.8451], ["O", 0.3682, 0.1675, 0.5629], ["B", 0.4361, 0.9403, 0.8964], ["O", 0.77, 0.8109, 0.4442], ["O", 0.3549, 0.7742, 0.5251], ["B", 0.1873, 0.6485, 0.606], ["O", 0.2054, 0.9284, 0.9647], ["O", 0.7862, 0.3631, 0.8985], ["B", 0.7899, 0.9686, 0.5139], ["O", 0.5746, 0.1908, 0.7669], ["O", 0.8528, 0.6712, 0.742], ["O", 0.3425, 0.6407, 0.8797], ["O", 0.4693, 0.5705, 0.61], ["O", 0.6286, 0.1003, 0.9883], ["O", 0.6619, 0.617, 0.6302], ["O", 0.2188, 0.3989, 0.899], ["O", 0.4537, 0.356, 0.6689], ["O", 0.9946, 0.4294, 0.7852], ["B", 0.1766, 0.4156, 0.5472], ["B", 0.8169, 0.807, 0.6198], ["B", 0.3253, 0.8195, 0.7513], ["B", 0.9451, 0.3007, 0.6561], ["B", 0.7218, 0.4945, 0.7912], ["O", 0.5999, 0.4132, 0.6237], ["O", 0.7894, 0.8124, 0.7901], ["B", 0.9474, 0.4161, 0.9553], ["B", 0.8654, 0.32, 0.8729], ["O", 0.9278, 0.1469, 0.485], ["B", 0.6469, 0.2248, 0.7377], ["O", 0.1847, 0.7602, 0.4546], ["O", 0.3486, 0.9846, 0.9194], ["O", 0.2684, 0.3096, 0.8397], ["B", 0.3706, 0.6154, 0.7808], ["B", 0.6998, 0.0268, 0.8278], ["O", 0.4418, 0.4131, 0.7344], ["O", 0.7542, 0.2229, 0.4506], ["O", 0.9257, 0.2132, 0.8783], ["O", 0.7772, 0.9877, 0.5526], ["B", 0.0877, 0.3317, 0.6066], ["B", 0.8507, 0.2356, 0.7147], ["B", 0.4021, 0.6614, 0.6239], ["O", 0.7861, 0.4202, 0.768], ["O", 0.2405, 0.9506, 0.5373], ["O", 0.833, 0.9302, 0.6192], ["O", 0.7856, 0.7855, 0.5814], ["O", 0.4793, 0.2227, 0.4885], ["B", 0.9981, 0.413, 0.8237], ["B", 0.8079, 0.1424, 0.4743], ["O", 0.8109, 0.9537, 0.9685], ["O", 0.8919, 0.3849, 0.8414], ["O", 0.3008, 0.6903, 0.6045], ["O", 0.4821, 0.2361, 0.6146], ["O", 0.2722, 0.9231, 0.7618], ["O", 0.9923, 0.5968, 0.699], ["O", 0.3003, 0.5229, 0.7695], ["O", 0.356, 0.9384, 0.4815], ["O", 0.1732, 0.523, 0.5288], ["B", 0.2059, 0.3481, 0.6673], ["B", 0.8307, 0.9236, 0.7813], ["O", 0.3318, 0.7301, 0.7774], ["O", 0.1181, 0.6319, 0.9969], ["B", 0.8684, 0.8162, 0.467], ["O", 0.5508, 0.2684, 0.5507], ["O", 0.1034, 0.5813, 0.4176], ["O", 0.9834, 0.4071, 0.6719], ["O", 0.3971, 0.2224, 0.8856], ["B", 0.5269, 0.5111, 0.8208], ["O", 0.1148, 0.1281, 0.9897], ["O", 0.4579, 0.2333, 0.9499], ["B", 0.5281, 0.3015, 0.5132], ["O", 0.7232, 0.9545, 0.859], ["O", 0.1349, 0.1275, 0.4158], ["B", 0.6772, 0.3473, 0.9149], ["B", 0.5462, 0.1778, 0.8046], ["O", 0.0895, 0.0064, 0.4946], ["B", 0.1629, 0.441, 0.9305], ["O", 0.4362, 0.751, 0.4623], ["B", 0.3171, 0.8869, 0.5155], ["O", 0.2394, 0.4686, 0.9603], ["B", 0.0143, 0.904, 0.7357], ["O", 0.1124, 0.6658, 0.5759], ["O", 0.478, 0.4925, 0.8566], ["B", 0.8458, 0.0237, 0.9391], ["O", 0.0803, 0.705, 0.5113], ["O", 0.8565, 0.492, 0.9654], ["O", 0.9453, 0.2988, 0.9667], ["O", 0.928, 0.301, 0.7371], ["O", 0.2548, 0.1214, 0.7416], ["B", 0.9532, 0.6906, 0.7208], ["O", 0.2449, 0.7975, 0.914], ["O", 0.021, 0.7911, 0.7212], ["O", 0.5944, 0.2783, 0.8977], ["B", 0.4535, 0.5881, 0.8799], ["B", 0.9976, 0.0531, 0.4742], ["O", 0.5463, 0.9876, 0.8953], ["O", 0.5142, 0.7777, 0.9517], ["O", 0.4531, 0.5954, 0.5077], ["O", 0.3926, 0.8952, 0.4158], ["B", 0.7989, 0.7003, 0.7758], ["O", 0.6349, 0.6266, 0.4192], ["O", 0.7417, 0.0519, 0.4895], ["O", 0.1465, 0.5873, 0.6372], ["O", 0.2723, 0.3425, 0.5412], ["B", 0.33, 0.4204, 0.7504], ["O", 0.2543, 0.3268, 0.7505], ["B", 0.6417, 0.9166, 0.8852], ["O", 0.7863, 0.1242, 0.9251], ["B", 0.2369, 0.2322, 0.7268], ["O", 0.6068, 0.3026, 0.7103], ["B", 0.7987, 0.9096, 0.5809], ["O", 0.625, 0.448, 0.8097], ["O", 0.4575, 0.4859, 0.448], ["O", 0.8568, 0.8743, 0.5018], ["O", 0.9706, 0.7582, 0.4566], ["O", 0.6496, 0.4066, 0.948], ["O", 0.6553, 0.8058, 0.9008], ["O", 0.9248, 0.9472, 0.7581], ["O", 0.2559, 0.6606, 0.6912], ["B", 0.1938, 0.3773, 0.8612], ["B", 0.4146, 0.7057, 0.4985], ["B", 0.9297, 0.5116, 0.6797], ["O", 0.4162, 0.8359, 0.8761], ["B", 0.5793, 0.5323, 0.6218], ["O", 0.4475, 0.2367, 0.8175], ["B", 0.9016, 0.3847, 0.7638], ["O", 0.5139, 0.1128, 0.4333], ["B", 0.2642, 0.9054, 0.9318], ["B", 0.4697, 0.2242, 0.5756], ["O", 0.1818, 0.1566, 0.5306], ["B", 0.2071, 0.5684, 0.671], ["B", 0.1715, 0.0395, 0.5214], ["O", 0.8279, 0.729, 0.6489], ["B", 0.5708, 0.7373, 0.9189], ["O", 0.7742, 0.0195, 0.797], ["O", 0.2078, 0.2457, 0.6886], ["B", 0.5146, 0.3331, 0.6352], ["O", 0.6067, 0.1039, 0.8292], ["O", 0.085, 0.3798, 0.5707], ["O", 0.2256, 0.4564, 0.6847], ["O", 0.1889, 0.3412, 0.6282], ["B", 0.892, 0.1303, 0.9037], ["O", 0.6564, 0.6154, 0.9828], ["O", 0.5427, 0.6293, 0.9028], ["O", 0.4317, 0.718, 0.6575], ["O", 0.3385, 0.2448, 0.4393], ["B", 0.4423, 0.1933, 0.4523], ["B", 0.3544, 0.7304, 0.6877], ["O", 0.9494, 0.0266, 0.9168], ["B", 0.1239, 0.6309, 0.5386], ["O", 0.9614, 0.9921, 0.4414], ["B", 0.4852, 0.2436, 0.9117], ["B", 0.0789, 0.7396, 0.4743], ["O", 0.9046, 0.3942, 0.4206], ["O", 0.0419, 0.4569, 0.9342], ["O", 0.3784, 0.8113, 0.7157]]}, "definitions": "The barrier for holes is the channel's valence edge less the insulator's, and that for electrons is the insulator's conduction edge less the channel's. By our own rule, the glass's valence edge passes over one filled level for every 20 anions, which in oxides usually puts it 0.2 to 0.7 eV under the highest, and with nitrogen can put it further. Its conduction edge passes over up to as many empty levels that are spread over fewer than ten atoms.", "run_times": ["r²SCAN and HSE06 on the channel's crystal in our DFT code (8 atoms): 227 s on 16 vCPUs (AMD EPYC).", "melt, quench and vibrations of the glass with PET-MAD, 6 runs (130 atoms): 1,594 to 1,760 s each on 4 vCPUs (Intel Xeon).", "r²SCAN relaxation of the glass in our DFT code, 6 runs (130 atoms): 505 to 1,236 s each on 16 vCPUs (AMD EPYC, Intel Xeon).", "levels of the glass in our DFT code, once with HSE06 and twice with dielectric-dependent PBE0, 6 runs (130 atoms): 222 to 370 s each on 16 vCPUs (AMD EPYC, Intel Xeon).", "melt and quench of the insulator on the channel with PET-MAD, 10 runs (259 atoms): 633 to 2,211 s each on 16 vCPUs (AMD EPYC, Intel Xeon).", "r²SCAN relaxation of the stack in our DFT code, 10 runs (259 atoms): 213 to 489 s each on 16 vCPUs (AMD EPYC, Intel Xeon)."]}